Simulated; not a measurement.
{"formula": "BaP4Te2", "space_group": "Pnma", "property": "point defect", "of": {"defect": "As on P's site", "site": ["P", "4c", 0.3785, 0.25, 0.1206]}, "method": {"name": "r²SCAN+rVV10 supercell at one k-point, searched from several starting structures in PBEsol, corrected for its size, and set against HSE06's band edges", "program": "VASP 6.6.1, with our DFT code for the band edges and the permittivity, and pydefect 0.10.1 for the correction"}, "notes": ["Charges from +2 to −4 were calculated, in a supercell of 56 atoms whose images lie 9.6 Å apart. There, at one mean-value k-point, away from Γ, VASP relaxed 24 defect structures with PBEsol, and then, with r²SCAN+rVV10, the best at each charge that the defect held. A relaxation stops, often at its first step in the second functional, once it is predicted to gain under 4 meV more in the first or 8 meV in the second, and that gain is counted. One that runs out of steps may have up to 50 meV left. The size correction (after Kumagai and Oba) uses a static permittivity of 12.2 to 19.5 by axis. Of three sites it is on the one that is lowest at a charge of 0, by 0.05 and 0.17 eV in PBEsol. Its other charges were started only there, and on another site its levels may differ.", "The remaining notes are on the crystal's structure and ground state.", "The gap in r²SCAN+rVV10 is typically 20 to 30% too narrow, by our tests."], "caution": "Some of these results are doubtful; see the notes after them.", "structure": {"cell": {"a": 16.564, "b": 6.498, "c": 7.095}, "sites": [["Ba", "4c", 0.1621, 0.25, 0.1003], ["P", "4c", 0.0967, 0.25, 0.6659], ["P", "4c", 0.3785, 0.25, 0.1206], ["P", "8d", 0.0651, 0.0063, 0.4619], ["Te", "4c", 0.2473, 0.25, 0.5952], ["Te", "4c", 0.4373, 0.25, 0.4404]], "relaxed_in": "r²SCAN+rVV10", "starting_structure": "a measured one from the Crystallography Open Database"}, "values": {"host_band_gap_eV": 1.7, "stable_charges": [2, 0], "further_charges_may_be_stable": true, "transition_levels": [{"charges": "+2/0", "above_valence_band_eV": 0.04, "below_conduction_band_eV": 1.67}], "formation_energy_with_fermi_level_at_valence_band_top_eV": {"+2": 0.01, "+1": 0.06, "0": 0.08}, "formation_energy_with_fermi_level_in_mid_gap_eV": 0.08, "growth_for_these_energies": {"favours_the_defect": "most", "chemical_potentials_from_elements_at_0_K_eV": {"As": 0.0, "P": -0.05}, "in_equilibrium_with": ["elemental As", "solid BaTe₂ from the Materials Project"]}}, "ground_state": {"method": "r²SCAN+rVV10", "program": "our DFT code", "energy_above_hull_meV_per_atom": 0, "magnetic_order": "none"}, "notes_on_the_results": {"notes": ["Aligned by the mean electrostatic potential, HSE06's valence-band top lies 0.24 eV below r²SCAN+rVV10's, and its conduction-band bottom 0.16 eV above r²SCAN+rVV10's, whose gap is 1.30 eV with the supercell's settings. These values leave out spin–orbit coupling, which narrows the ground state's gap by 0.04 eV. Unless it is said below, a deep level stays put while those edges move, so its depth changes by that edge's shift.", "The level (+2/0) takes more than one electron at once, but there the charge +1 lies 0.01 eV higher, so near that a negative U isn't shown.", "At a charge of 0, it has 2 P at 2.33 Å and 1 Te at 2.58 Å, where P had 2 P at 2.22 Å and 1 Te at 2.47 Å. At a charge of +2, it has 2 P at 2.32 Å and 1 Te at 2.79 Å, where P had 2 P at 2.22 Å and 1 Te at 2.47 Å, and lies 0.3 Å off the site, and 2 Te atoms have moved 0.6 to 0.8 Å off their sites. At a charge of −2, it has 2 P at 2.34 Å and 1 Te at 2.56 Å, where P had 2 P at 2.22 Å and 1 Te at 2.47 Å, and one P atom has moved 0.8 Å towards the defect's site.", "At a charge of −4 it or the atoms near it can rearrange, but the best such structure that was found misses being stable by 0.09 eV where it comes nearest: it has 2 P at 2.32 Å and 1 Te at 2.61 Å, where P had 2 P at 2.22 Å and 1 Te at 2.47 Å, and 2 P atoms have moved 0.8 Å towards the defect's site.", "That near the valence-band top, and at so high a charge, (+2/0) may not lie in the gap at all, given the error of the correction for the cell's size.", "At a charge of −2, but for the move of the conduction-band bottom to HSE06's, electrons are bound hardly more deeply than in the perfect crystal, if at all, and may lie on the host. So that charge isn't counted. Whether a charge more negative than 0 is stable isn't known, since that turns on an energy that this method can't give.", "These numbers aren't settled, and are only for information. With the Fermi level at the valence-band top, the formation energy came out at 3.25 eV at a charge of −2, 5.29 eV at −3 and 6.75 eV at −4. Counted from the valence-band top, the runs put the level (0/−2) at 1.59 eV.", "The level (+2/0) lies inside r²SCAN's own valence band, and would leave the gap if it moved with that edge to HSE06's. An electron that might trap itself beside it wasn't sought. Only the nearest neighbours are listed, so longer bonds may be left out."], "on_the_method": {"known_error": "This sort of defect wasn't checked systematically, but donors' levels deeper than 0.1 eV were 0.4 eV from measured ones on average, and anion vacancies' 0.6 eV; formation energies were 0.5 eV off for Schottky and Frenkel pairs, nearly all in halides, and a like calculation of neutral oxygen vacancies was 0.8 eV off."}}, "run_times": {"this_property": ["Our DFT code, r²SCAN single point (28 atoms, 18 k-points): 19 s on 4 vCPUs (AMD EPYC).", "Our DFT code, r²SCAN single point (28 atoms, 60 k-points): 16 s on 16 vCPUs (AMD EPYC).", "Our DFT code, r²SCAN single point with band energies, 3 runs (28 atoms, 18 k-points): from 12 s (bands at 11 k-points) to 20 s (bands at 37 k-points) on 16 vCPUs, summing to 47 s.", "Our DFT code, HSE06 single point with band energies (28 atoms, 18 k-points, bands at 3 k-points): 4.2 min on 32 vCPUs (Intel Xeon).", "Our DFT code, r²SCAN single point with band energies (28 atoms, 24 k-points, bands at 4 k-points): 15 s on 16 vCPUs (Intel Xeon).", "Our DFT code, r²SCAN DFPT Γ-point phonons, permittivity and Born charges with their ground state (28 atoms, 32 k-points, further k-points of its own for the field's response): 5.5 min on 16 vCPUs (Intel Xeon).", "pydefect, finite-size charge corrections, 25 runs: 2 to 4 s each on 4 vCPUs, summing to 69 s.", "Its runs, timed or not, include those on the perfect crystal, and any on an element, but not those behind its hull of competing phases."]}}